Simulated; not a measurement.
{"material": "Al0.75Sc0.25N with Zr on 6.25% of the cation sites and compensating vacancies on 2.08% of the cation sites, as a (0001) film at -1% biaxial strain", "wanted": "its permittivity, stiffness and piezoelectric constants", "series": ["Al0.75Sc0.25N with 3 X on cation sites and 1 cation vacancy, in a cell of 48 formula units, as a film at -1% strain: the element X changes", "Al0.75Sc0.25N with 3 Zr on cation sites and 1 cation vacancy, in a cell of 48 formula units, as a film: the strain changes"], "method": "Plane-wave PAW DFT in our DFT code, at 0 K, in a neutral periodic cell of 48 formula units, Al32Sc12Zr3N48, with a smooth cutoff centred at 570 eV (510 in HSE06). Structures were searched with the learned potential PET-MAD, and relaxed on the forces of r²SCAN+rVV10. The cations are in one fixed quasi-random arrangement. Vacancies and guest anions are on the lowest sites that a search of the stress-free phase found. The film is a bulk cell with no surfaces, whose plane is held at this strain from the same composition's stress-free wurtzite phase (positive is tensile). Its height is free. Values in r²SCAN, PBEsol and LDA are each relaxed again in that functional, on its own lattice. Gaps are between the last filled and the first empty level on four k-points that include Γ, after a search for lower electronic states, and HSE06's are on the r²SCAN+rVV10 structures. Optical permittivities and Born charges are by perturbation theory, on k-points that our DFT code refines. The ions' harmonic response, the stiffness and the Berry phases are by finite differences on the k-point (¼, ¼, ¼).", "definitions": "Permittivities are relative and at fixed strain, stiffnesses are at fixed field, and piezoelectric constants are the proper ones. All are those of one domain, with no part from moving walls, hopping defects or a change of phase. Axis 3 is c, from a cation to the anion that it bonds along c, and the tensors are averaged about it. d33f = e33/C33 and e31f = e31 − e33·C13/C33 are a clamped film's, kt² = e33²/(e33² + ε₀·ε33·C33), and the sound speed is the longitudinal one at open circuit. Stiffnesses are the slopes of the stress in the strained state, and C13 is that of σ3. The effective polar frequency is that at which one vibration with all the Born charges' strength would give the ions' part of the permittivity. The shifts are means along axis 3, for a field or a strain along it, and linearity is tested only there. Coordinations are Hoppe's effective ones.", "known_errors": ["Mean errors of r²SCAN+rVV10 against measurements at room temperature, with marks that were set beforehand: undoped wurtzites' stiffness, 5% on 15 values (mark 10%); undoped wurtzites' piezoelectric constants, 17% on 6 values (mark 20%); undoped wurtzites' static permittivity, 8% on 5 values (mark 15%); AlScN's stiffness, 5% on 14 values (mark 10%) and 8% on 6 changes with doping (mark 50%); AlScN's piezoelectric constants e, 10% on 11 values (mark 20%) and 22% on 2 changes with doping (mark 50%); AlScN's piezoelectric constants d, 13% on 7 values (mark 30%); d33 in wurtzite alloys other than AlScN, 57% on 4 values (mark 30%), which misses; their gain in d33, 37% on 6 changes with doping (mark 50%); AlN alloys' coupling, 36% on 7 values (mark 30%) and 65% on 2 changes with doping (mark 50%), which misses; AlN alloys' sound speed, 6% on 5 values (mark 7%) and 20% on 3 changes with doping (mark 50%); AlN alloys' static permittivity, 19% on 8 values (mark 20%); wurtzites' optical permittivity, 12% on 11 values (mark 10%) and 37% on 5 changes with doping (mark 50%), which misses.", "For AlN and its alloys alone, the sizes were off by these amounts: static permittivity −35 to +15% (9 values); constants e −13 to +24% (14 values); constants d −22 to +28% (9 values); coupling −4 to +94% (7 values); stiffness −16 to +14% (19 values); optical permittivity −6 to −3% (3 values).", "Most alloys' measured values are films' or resonators', and laboratories differ by up to about half, so that error may not all be the method's. Strained films, GaN's piezoelectric constants and hosts other than AlN, GaN and ZnO weren't checked against measurements.", "Against denser k-meshes, in three alloys, the semilocal permittivities, stiffnesses and e33 moved by 0.2% at most, and the shears' e by under 2%.", "In 8 polar cells VASP, along our DFT code's patterns of shifts, differed on average by 12.6% in the ions' part of ε33, 1.2% in e33 and 0.3% in C33.", "In 12 nitride alloys, the standard deviation between two or three quasi-random arrangements was 0 to 8% in e33, 1 to 12% in d33f and 0 to 5% in ε33."], "phases": {"wurtzite": {"static_permittivity_33": {"r²SCAN+rVV10": 14.51, "r²SCAN": 14.55, "PBEsol": 15.62, "LDA": 15.27}, "static_permittivity_11": {"r²SCAN+rVV10": 9.53, "r²SCAN": 9.56, "PBEsol": 10.12, "LDA": 9.94}, "optical_permittivity_33": {"r²SCAN+rVV10": 5.3, "r²SCAN": 5.27, "PBEsol": 5.82, "LDA": 5.77}, "optical_permittivity_11": {"r²SCAN+rVV10": 5.03, "r²SCAN": 5.01, "PBEsol": 5.48, "LDA": 5.43}, "e33_C_per_m2": {"r²SCAN+rVV10": 2.51, "r²SCAN": 2.45, "PBEsol": 2.68, "LDA": 2.76}, "e31_C_per_m2": {"r²SCAN+rVV10": -0.7, "r²SCAN": -0.68, "PBEsol": -0.72, "LDA": -0.76}, "e15_C_per_m2": {"r²SCAN+rVV10": -0.29, "r²SCAN": -0.27, "PBEsol": -0.29, "LDA": -0.31}, "d33f_pm_per_V": {"r²SCAN+rVV10": 10.78, "r²SCAN": 10.58, "PBEsol": 12.93, "LDA": 12.68}, "e31f_C_per_m2": {"r²SCAN+rVV10": -2.09, "r²SCAN": -2.01, "PBEsol": -2.36, "LDA": -2.47}, "thickness_coupling_kt2_percent": {"r²SCAN+rVV10": 17.4, "r²SCAN": 16.8, "PBEsol": 20.1, "LDA": 20.6}, "C33_GPa": {"r²SCAN+rVV10": 233, "r²SCAN": 232, "PBEsol": 208, "LDA": 218}, "C11_GPa": {"r²SCAN+rVV10": 311, "r²SCAN": 311, "PBEsol": 293, "LDA": 306}, "C12_GPa": {"r²SCAN+rVV10": 162, "r²SCAN": 159, "PBEsol": 157, "LDA": 167}, "C13_GPa": {"r²SCAN+rVV10": 128, "r²SCAN": 126, "PBEsol": 127, "LDA": 135}, "C44_GPa": {"r²SCAN+rVV10": 99, "r²SCAN": 99, "PBEsol": 93, "LDA": 97}, "sound_speed_along_c_km_per_s": {"r²SCAN+rVV10": 8.88, "r²SCAN": 8.84, "PBEsol": 8.53, "LDA": 8.66}, "gap_eV": {"r²SCAN+rVV10": 2.78, "r²SCAN": 2.79, "PBEsol": 2.42, "LDA": 2.4, "HSE06": 3.59}, "lattice_constants_A": {"r²SCAN+rVV10": [3.243, 4.989], "r²SCAN": [3.246, 5.004], "PBEsol": [3.251, 4.971], "LDA": [3.228, 4.92]}, "what_explains_them_in_r²SCAN+rVV10": {"c_over_a": 1.538, "mean_u": 0.3985, "least_and_most_buckling_of_a_column_A": [0.06, 0.63], "volume_per_cation_site_A3": 22.72, "density_g_per_cm3": 3.577, "by_element": {"Al": {"coordination": 4.0, "bond_A": 1.895, "bader_charge_e": 2.5, "born_charge_11_33_e": [2.64, 2.74], "shift_against_N_pm_per_MV_per_cm": 0.27, "shift_against_N_pm_per_percent_of_strain": 1.0}, "Sc": {"coordination": 4.0, "bond_A": 2.074, "bader_charge_e": 1.88, "born_charge_11_33_e": [3.02, 3.34], "shift_against_N_pm_per_MV_per_cm": 0.54, "shift_against_N_pm_per_percent_of_strain": 2.48}, "Zr": {"coordination": 4.4, "bond_A": 2.097, "bader_charge_e": 2.32, "born_charge_11_33_e": [3.89, 4.62], "shift_against_N_pm_per_MV_per_cm": 0.61, "shift_against_N_pm_per_percent_of_strain": 1.47}, "N": {"coordination": 3.7, "bond_A": 1.935, "bader_charge_e": -2.28, "born_charge_11_33_e": [-2.76, -2.95]}}, "mean_stress_in_the_plane_GPa": -3.2, "vacancies'_and_guest_anions'_sites": [{"what": "cation vacancy", "bonded_sites": ["N", "N", "N", "N"], "nearest_dopant_A": 3.1}], "effective_polar_frequency_11_33_per_cm": [616, 459], "ions'_part_of_the_permittivity_33": {"linear": 9.21, "between fields of ±1 MV/cm": 9.2}, "with_the_ions_clamped": {"e33_C_per_m2": -0.49, "C33_GPa": 389}, "ions'_part_of_e33_C_per_m2": {"linear": 3.0, "between strains of ±0.5%": 3.01}}}}, "changes": {"from": "Al0.75Sc0.25N with Zr on 6.25% of the cation sites and compensating vacancies on 2.08% of the cation sites, as a (0001) film at 0% biaxial strain", "the wurtzite phase's static permittivity along c": {"r²SCAN+rVV10": -0.59, "r²SCAN": -0.64, "PBEsol": -0.7, "LDA": -0.68, "methods_agree_on_the_sign": "yes"}, "the wurtzite phase's e33, in C/m²": {"r²SCAN+rVV10": -0.18, "r²SCAN": -0.2, "PBEsol": -0.23, "LDA": -0.25, "methods_agree_on_the_sign": "yes"}, "the wurtzite phase's d33 with its plane clamped, in pm/V": {"r²SCAN+rVV10": -1.47, "r²SCAN": -1.49, "PBEsol": -2.15, "LDA": -2.31, "methods_agree_on_the_sign": "yes"}, "the wurtzite phase's thickness coupling kt², in %": {"r²SCAN+rVV10": -2.4, "r²SCAN": -2.4, "PBEsol": -3.2, "LDA": -3.6, "methods_agree_on_the_sign": "yes"}, "the wurtzite phase's C33, in GPa": {"r²SCAN+rVV10": 13, "r²SCAN": 13, "PBEsol": 15, "LDA": 17, "methods_agree_on_the_sign": "yes"}}, "r²SCAN+rVV10_structure_of_the_wurtzite_phase": {"cell_A": [[9.729, 0.0, 0.0], [0.0, 11.234, 0.0], [0.0, 0.0, 9.978]], "fractional_positions": {"Al": "0.9999 0.0042 0.0042; 0.1612 0.2509 0.0029; 0.9999 0.1628 0.2529; 0.1642 0.4061 0.2492; 0.9965 0.9995 0.5044; 0.1528 0.2534 0.5021; 0.9973 0.1624 0.7563; 0.1646 0.4174 0.7561; 0.0005 0.4910 0.9994; 0.1578 0.9230 0.2582; 0.0069 0.4987 0.5045; 0.1602 0.7543 0.5140; 0.9925 0.6693 0.7547; 0.1612 0.9218 0.7516; 0.3296 0.1721 0.2660; 0.5015 0.4071 0.2673; 0.5077 0.2429 0.4987; 0.3317 0.4953 0.0079; 0.4991 0.7571 0.0015; 0.5062 0.9235 0.2612; 0.5123 0.7562 0.5047; 0.5009 0.9160 0.7480; 0.8393 0.2445 0.0051; 0.6670 0.1609 0.2570; 0.6733 0.9973 0.5073; 0.8377 0.2333 0.5035; 0.6722 0.1565 0.7520; 0.8359 0.7583 0.9995; 0.8336 0.9253 0.2587; 0.8305 0.7542 0.5068; 0.6740 0.6837 0.7527; 0.8420 0.9180 0.7503", "Sc": "0.1619 0.7518 0.9804; 0.3280 0.0038 0.0085; 0.4989 0.2516 0.9992; 0.3297 0.9936 0.4859; 0.3263 0.1675 0.7327; 0.5061 0.4178 0.7137; 0.3358 0.6738 0.2444; 0.3303 0.4986 0.4821; 0.3383 0.6667 0.7414; 0.6719 0.9948 0.9938; 0.8247 0.4083 0.2742; 0.6631 0.6701 0.2522", "Zr": "0.9998 0.6686 0.2469; 0.8383 0.4120 0.7115; 0.6701 0.5039 0.9743", "N": "0.9985 0.0023 0.1952; 0.1643 0.2445 0.1955; 0.0015 0.1587 0.4423; 0.1507 0.4095 0.4351; 0.0019 0.0027 0.6938; 0.1405 0.2604 0.6920; 0.0008 0.1658 0.9477; 0.1666 0.4168 0.9486; 0.0046 0.4906 0.1903; 0.1637 0.7668 0.1892; 0.0003 0.6653 0.4556; 0.1439 0.9078 0.4450; 0.0158 0.5127 0.6953; 0.1515 0.7575 0.7100; 0.9806 0.6541 0.9489; 0.1549 0.9279 0.9393; 0.3303 0.0043 0.2283; 0.4994 0.2427 0.2119; 0.3256 0.1782 0.4599; 0.4996 0.4015 0.4555; 0.3309 0.9855 0.6965; 0.5176 0.2358 0.6904; 0.3189 0.1746 0.9416; 0.4867 0.4222 0.9352; 0.3327 0.4854 0.2051; 0.4985 0.7714 0.1886; 0.3328 0.6891 0.4603; 0.5172 0.9173 0.4483; 0.3183 0.4930 0.6888; 0.5156 0.7575 0.6938; 0.3453 0.6588 0.9593; 0.4928 0.9116 0.9362; 0.6681 0.0010 0.2030; 0.8326 0.2359 0.1971; 0.6716 0.1590 0.4467; 0.8542 0.3995 0.4842; 0.6712 0.9937 0.7021; 0.8330 0.2248 0.6921; 0.6798 0.1704 0.9403; 0.8499 0.4017 0.9413; 0.6535 0.4895 0.1903; 0.8367 0.7680 0.1889; 0.6720 0.6870 0.4474; 0.8365 0.9190 0.4495; 0.6773 0.5195 0.7465; 0.8386 0.7560 0.6970; 0.6683 0.6913 0.9500; 0.8532 0.9137 0.9387"}}, "run_times": ["one phase's search with PET-MAD, and its r²SCAN+rVV10 relaxations in our DFT code, 2 runs (95 atoms): 313 to 456 s each on 8 vCPUs (AMD EPYC).", "one phase's r²SCAN+rVV10 relaxations in our DFT code as a clamped film, with starts and steps from PET-MAD (95 atoms): 133 s on 8 vCPUs (Intel Xeon).", "r²SCAN+rVV10 relaxations and responses to fields and strains, for 1 phase, in our DFT code (95 atoms): 678 s on 16 vCPUs (AMD EPYC).", "the phases relaxed again in r²SCAN, in our DFT code, with steps from PET-MAD (95 atoms): 86 s on 8 vCPUs (Intel Xeon).", "r²SCAN relaxations and responses to fields and strains, for 1 phase, in our DFT code (95 atoms): 776 s on 16 vCPUs (Intel Xeon).", "the phases relaxed again in PBEsol, in our DFT code, with steps from PET-MAD (95 atoms): 166 s on 8 vCPUs (Intel Xeon).", "PBEsol relaxations and responses to fields and strains, for 1 phase, in our DFT code (95 atoms): 279 s on 16 vCPUs (AMD EPYC).", "the phases relaxed again in LDA, in our DFT code, with steps from PET-MAD (95 atoms): 163 s on 8 vCPUs (Intel Xeon).", "LDA relaxations and responses to fields and strains, for 1 phase, in our DFT code (95 atoms): 376 s on 16 vCPUs (Intel Xeon).", "HSE06 single points in our DFT code, with a search for lower electronic states (95 atoms): 313 s on 16 vCPUs (Intel Xeon)."]}